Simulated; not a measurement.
{"formula": "MnTaS4", "space_group": "C2/m", "property": "optical response and colour of a metal", "method": {"name": "r²SCAN+rVV10", "program": "dft", "known_error": "In our tests on 21 metals, its reflectance near 633 nm missed the measured one by 4 percentage points in the median, but by 19 to 28 in copper, TiN and AuAl₂, and in an earlier test by 38 in VN."}, "notes": ["The spectrum is that of independent particles, without local fields or spin–orbit coupling. The free electrons' damping isn't calculated, but taken as 0.1 eV. The transitions between bands are smeared by 0.1 eV, and their lifetimes, which would smooth peaks and dips, are left out.", "A reflectance is a flat surface's at normal incidence, and the colour is that of its mirror reflection in daylight. They and ε are means over polarisations. The film is free-standing and has that mean ε, and the sunlight is AM1.5G. The sphere is far smaller than the wavelength, and a value for a range is a mean over photon energy.", "These are the figures of the magnetic order that is given, and can change much with that order. The plasma energy and colour can be far off if the moments are false. Local fields would change ε most for light polarised perpendicular to its layers.", "The lowest plasmon is taken as the first energy at which ε₁ rises through zero with an ε₂ under 2, or under 5 if that zero is sharp. The strongest peak of energy loss can lie far higher.", "The remaining notes are on the crystal's structure and ground state.", "Without a U, r²SCAN+rVV10 can turn an insulating sulfide or selenide with moments into a metal, as r²SCAN did GaV₄S₈ in our tests, though most such metals had no gap in HSE06 either.", "r²SCAN+rVV10 can give a metal moments that are too large, or that the real one lacks, and can choose the wrong order."], "structure": {"cell": {"a": 12.972, "b": 3.45, "c": 5.933, "beta": 117.68}, "sites": [["Mn", "2a", 0, 0, 0], ["Ta", "2d", 0, 0.5, 0.5], ["S", "4i", 0.1234, 0, 0.4504], ["S", "4i", 0.3787, 0, 0.045]], "relaxed_in": "r²SCAN+rVV10", "starting_structure": "a calculated one from the Alexandria database"}, "values": {"unscreened_plasma_energy_of_free_electrons_eV": 2.43, "least_unscreened_plasma_energy_over_polarisations_eV": 1.18, "polarisation_of_plasmon_and_onset": "in the direction in which the crystal conducts best", "lowest_plasmon_eV": 1.12, "interband_onset_eV": null, "width_of_clear_window_above_plasmon_eV": 0.0, "reflectance_percent": {"450 nm": 36, "550 nm": 38, "633 nm": 36, "650 nm": 36}, "permittivity_at_633_nm": {"ε1": 8.3, "ε2": 9.6}, "interband_ε2": {"0.5 eV": 17, "0.75 eV": 10, "1 eV": 7.5, "1.25 eV": 4.1, "1.5 eV": 6.6, "2 eV": 9.5, "3 eV": 7.6, "5 eV": 6.3}, "colour_CIELAB": {"L*": 68, "a*": -3, "b*": 1, "C*": 3}, "sunlight_absorbed_by_an_opaque_piece_percent": 63, "daylight_through_a_10_nm_film_percent": 38, "width_of_hyperbolic_range_eV": 0.27, "absorption_of_a_small_sphere_in_water_um2_per_um3": {"400 to 700 nm": 15, "700 to 1350 nm": 6.6}, "mean_interband_ε2_from_800_to_2500_nm": 8.4}, "ground_state": {"method": "r²SCAN+rVV10", "program": "dft", "energy_above_hull_meV_per_atom": 26, "magnetic_order": "ferromagnetic"}, "notes_on_the_results": {"notes": ["The free electrons' plasma energy is 2.43 eV (3.3 along b, 2.4 along c and 1.2 perpendicular to the bc plane). The plasmon is given for light polarised in the direction in which the crystal conducts best. With the transitions between bands, the lowest plasmon lies at 1.12 eV, where that polarisation's ε₁ rises through zero and ε₂, with the free electrons' part, is 3.7. With such a loss a zero counts only if its width is under a fifth of its energy, and this one's width is 0.22 eV, which depends on the assumed damping.", "Up to 8 eV, the mean ε₂ of the transitions between bands has local peaks of 11 at 2.3 eV and 7.2 at 6.2 eV. For light polarised in the direction in which the crystal conducts best, the ε₂ of the transitions between bands is already over 1 at 0.3 eV, the lowest energy that is looked at, so no onset is given. It is over 1 at the plasmon, so no clear window, in which it would stay under 1, opens there.", "At 633 nm, depending on the polarisation, the reflectance runs from 30 to 38%, a contrast of 8 points.", "Between 0.5 and 5 eV, a small sphere of it in water absorbs with its most prominent peak at 1.07 eV, where its cross-section for each volume is 11 μm² per μm³ and ε is −1.7 + 4.3i for the polarisation that absorbs most. By 5 eV that cross-section has risen further, to 41. The sphere's plasmon needs ε₁ near −3.5 and a small ε₂.", "From 0.60 eV to 0.87 eV the crystal is hyperbolic: ε₁ is negative for one polarisation and positive for another, and in both larger in size than ε₂. The loss matters least at 0.75 eV, where ε is −14 + 9.7i along b and 7.5 + 5.0i at 43° from a. Its lower end is set by the positive ε₁, and just beyond it ε is 6.0 + 6.0i at 42° from a. Its upper end is set by the negative ε₁, and just beyond it ε is −7.6 + 7.6i along b."]}, "run_times": {"this_property": ["r²SCAN+rVV10 single point with independent-particle optics (6 atoms, 960 k-points, 480-point k-mesh for the optics, 74 bands, k·p interpolation between the k-points, spin-polarised): 39 s on 16 vCPUs (AMD EPYC)."]}}